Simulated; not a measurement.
{"formula": "MoTe2", "space_group": "P6_3/mmc", "property": "point defect", "of": {"defect": "Co on Mo's site"}, "method": {"name": "HSE06 supercell at one k-point, with the atoms relaxed from where r²SCAN+rVV10 left them after a search in PBEsol, and corrected for its size, with r²SCAN+rVV10's changes of energy in a larger supercell of 114 atoms", "program": "VASP 6.6.1, with our DFT code for the band gap and the permittivities, and pydefect 0.10.1 for the correction", "known_error": "Twelve levels of V to Ni in five semiconductors, none an oxide or halide, lay 0.2 eV too near the valence band on average and up to 0.75; those tests had no larger supercell and no relaxation in the hybrid."}, "notes": ["Charges from +3 to −3 were calculated, in a supercell of 54 atoms whose images lie 10.6 Å apart. There, at one mean-value k-point, away from Γ, VASP relaxed 41 defect structures with PBEsol, and then, with r²SCAN+rVV10, the best at each charge that the defect held. A relaxation stops, often at its first step in the second functional, once it is predicted to gain under 4 meV more in the first or 8 meV in the second, and that gain is counted. One that runs out of steps may have up to 50 meV left. The size correction (after Kumagai and Oba) uses a static permittivity of 9 to 20 by axis.", "VASP then relaxed the perfect cell and six of the defect's structures in HSE06, on the same lattice but without dispersion forces. The perfect cell's atoms moved by up to 0.02 Å, which gained 0.18 eV, and the defect's structures were given the same moves beforehand. The valence-band top is the perfect cell's highest level, moved by r²SCAN's step from its k-point to the true top. The gap of 1.21 eV is HSE06's by our DFT code on r²SCAN's structure, plus the 0.02 eV by which relaxing widened it at the cell's k-point. These values leave out spin–orbit coupling, which narrows the ground state's gap by 0.02 eV.", "Only the nearest neighbours are listed, so longer bonds may be left out.", "The remaining notes are on the crystal's structure and ground state.", "Without spin–orbit coupling, a narrow gap in r²SCAN+rVV10 of a compound of Sb, Te, Hg or Tl can be too wide as well as too narrow."], "caution": "Some of these results are doubtful; see the notes after them.", "structure": {"cell": {"a": 3.542, "c": 14.18}, "sites": [["Mo", "2c", "1/3", "2/3", 0.25], ["Te", "4f", "1/3", "2/3", 0.6234]], "relaxed_in": "r²SCAN+rVV10", "starting_structure": "a measured one from the Crystallography Open Database"}, "values": {"host_band_gap_eV": 1.21, "stable_charges": [0, -1, -2], "transition_levels": [{"charges": "0/-1", "above_valence_band_eV": 0.6, "below_conduction_band_eV": 0.61}, {"charges": "-1/-2", "above_valence_band_eV": 1.15, "below_conduction_band_eV": 0.06}], "capture_of_a_carrier": {"charge_before": 0, "captures": "electron", "zero_phonon_line_eV": 0.61, "relaxation_energy_eV": 0.11, "mean_phonon_energy_meV": 15, "huang_rhys_factor": 7.4, "classical_barrier_to_nonradiative_capture_eV": 0.55, "emission_peak_if_radiative_eV": 0.5, "emission_width_at_300_K_eV": 0.18}}, "ground_state": {"method": "r²SCAN+rVV10", "program": "our DFT code", "energy_above_hull_meV_per_atom": 0, "magnetic_order": "none"}, "notes_on_the_results": {"notes": ["With r²SCAN+rVV10, VASP also relaxed the states that are stable or nearly so in a larger supercell, of 114 atoms whose images lie 15.4 Å apart, and corrected them likewise. That changed their energies by +0.18 eV at +2, +0.25 eV at +1, +0.14 eV at 0, +0.06 eV at −1 and +0.02 eV at −2. HSE06 wasn't run in that cell, and its energies at those charges are given the same changes. A still larger cell might move a level by up to as much again, either way.", "As the Fermi level rises through the gap, the defect's charge goes from 0 to −1, then −2. (0/−1) lies 0.60 eV above the valence-band top and 0.61 eV below the conduction-band bottom. (−1/−2) lies 1.15 eV above the valence-band top and 0.06 eV below the conduction-band bottom. No positive state was found to be stable in the gap (though the crossing (+2/0) lies only 0.02 eV inside the valence band).", "Counting from the valence-band top, the study from r²SCAN+rVV10's energies, in HSE06's gap of 1.19 eV on r²SCAN's structure, has (+1/0) at 0.35 eV; (0/−1) at 0.76 eV; (−1/−2) at 1.14 eV.", "At a charge of −1, with two unpaired electrons and 68% of the atoms' spin on one Co and four Mo, it has 6 Te at 2.60 to 2.63 Å, where Mo had 6 Te at 2.70 Å. At a charge of −2, with one unpaired electron and 69% of the atoms' spin on one Co and four Mo, it has 6 Te at 2.58 to 2.61 Å, where Mo had 6 Te at 2.70 Å. At a charge of 0, with one unpaired electron and 43% of the atoms' spin on one Co and one Mo, it has 6 Te at 2.58 to 2.65 Å, where Mo had 6 Te at 2.70 Å.", "At a charge of −3 it can rearrange, but the best such structure that was found misses being stable by 0.72 eV where it comes nearest: it has 5 Te at 2.46 to 2.62 Å and 1 Mo at 2.98 Å, where Mo had 6 Te at 2.70 Å, and lies 0.8 Å off the site.", "The defect's own relaxation in HSE06 gained 0.10 eV at +2, 0.02 eV at +1, 0.10 eV at 0, 0.12 eV at −1, 0.09 eV at −2 and 0.02 eV at −3.", "At a charge of 0 the defect can capture an electron from the conduction-band bottom, which frees 0.61 eV. The atoms then move, by 2.7 amu^½ Å in mass-weighted distance, and give 0.11 eV to phonons, so the emission peaks at 0.50 eV. By the forces that set off that motion, the phonons' mean energy is 15 meV, and so the Huang–Rhys factor is 7.4. That makes the band 0.10 eV wide at half its height in the cold, and 0.18 eV at 300 K. The two states' parabolas cross 0.55 eV up, which is the classical barrier to capture without light. Any error in HSE06's gap passes into these energies. Stiff modes rule the phonons' mean energy, so the Huang–Rhys factor is a lower bound. This isn't the light of a transition within Co's own d or f shells, which wasn't calculated. In our one test, HSE06 put the emission of C in GaN 0.6 eV too low.", "Where Co has a partly filled d or f shell, its levels are less sure, since its starting structures and spins are r²SCAN's, and a hybrid too can misplace such a shell. That near the conduction-band bottom, and at so high a charge, (−1/−2) may not lie in the gap at all, given the error of the correction for the cell's size."]}, "run_times": {"this_property": ["Our DFT code, r²SCAN single point, 2 runs (6 atoms): 9 s (363 k-points) and 11 s (98 k-points) on 4 vCPUs.", "Our DFT code, r²SCAN single point with band energies, 3 runs (6 atoms): from 5 s (243 k-points, bands at 14 k-points) to 10 s (243 k-points, bands at 91 k-points) on 4 vCPUs, summing to 21 s.", "Our DFT code, HSE06 single point with band energies (6 atoms, 128 k-points, bands at 3 k-points): 39 s on 16 vCPUs (AMD EPYC).", "Our DFT code, HSE06 single point (6 atoms, 128 k-points): 21 s on 16 vCPUs (AMD EPYC).", "Our DFT code, r²SCAN DFPT Γ-point phonons, permittivity and Born charges with their ground state (6 atoms, 243 k-points, 243-point k-mesh for the density and further k-points of its own for the field's response): 24 s on 16 vCPUs (AMD EPYC).", "pydefect, finite-size charge corrections, 57 runs: 2 to 4 s each on 4 vCPUs, summing to 2.5 min.", "Its runs, timed or not, include those on the perfect crystal, and the semilocal search for the defect's structures."]}}